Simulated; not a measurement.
{"formula": "KSi2P3", "space_group": "C2/c", "property": "point defect", "of": {"defect": "P on Si's site", "site": ["Si", "8f", 0.2191, 0.4376, 0.6265]}, "method": {"name": "HSE06 supercell at one k-point, with the atoms held where r²SCAN left them after a search in PBEsol, and corrected for its size", "program": "VASP 6.6.1, with our DFT code for the band gap and the permittivities, and pydefect 0.10.1 for the correction", "known_error": "This sort of defect wasn't checked systematically, but donors' levels deeper than 0.1 eV were 0.3 eV from measured ones on average, and anion vacancies' 0.5 eV."}, "notes": ["Only the nearest neighbours are listed, so longer bonds may be left out.", "The remaining notes are on the crystal's structure and ground state.", "The gap in r²SCAN is typically 20 to 30% too narrow, by our tests."], "caution": "Some of these results are doubtful; see the notes after them.", "structure": {"cell": {"a": 10.17, "b": 10.169, "c": 21.15, "beta": 96.91}, "sites": [["K", "8f", 0.0791, 0.1877, 0.0678], ["K", "8f", 0.1703, 0.4371, 0.432], ["Si", "4e", 0, 0.0605, 0.25], ["Si", "4e", 0, 0.5643, 0.25], ["Si", "8f", 0.0311, 0.1876, 0.874], ["Si", "8f", 0.2191, 0.4376, 0.6265], ["Si", "8f", 0.2481, 0.1876, 0.75], ["P", "8f", 0.0786, 0.3129, 0.5637], ["P", "8f", 0.1019, 0.4306, 0.185], ["P", "8f", 0.1155, 0.0554, 0.6838], ["P", "8f", 0.1345, 0.1942, 0.3151], ["P", "8f", 0.1487, 0.3197, 0.8162], ["P", "8f", 0.1719, 0.0624, 0.9364]], "relaxed_in": "r²SCAN", "starting_structure": "a measured one from the Crystallography Open Database"}, "values": {"host_band_gap_eV": 1.68, "stable_charges": [1, 0], "transition_levels": [{"charges": "+1/0", "above_valence_band_eV": null, "below_conduction_band_eV": null}]}, "ground_state": {"method": "r²SCAN", "program": "our DFT code", "energy_above_hull_meV_per_atom": 0, "magnetic_order": "none"}, "notes_on_the_results": {"notes": ["Charges from +1 to −1 were calculated, in a supercell of 96 atoms whose images lie 10.2 Å apart. There, at one mean-value k-point, away from Γ, VASP relaxed twelve defect structures with PBEsol, and then, with r²SCAN, the best at each charge that the defect held. A relaxation stops, often at its first step in the second functional, once it is predicted to gain under 4 meV more in the first or 8 meV in the second, and that gain is counted. One that runs out of steps may have up to 50 meV left. The size correction (after Kumagai and Oba) uses a static permittivity of 8.9 to 11.3 by axis. Of three sites it is on the one that is lowest at a charge of +1, by 0.36 and 0.36 eV in PBEsol. Its other charges were started only there, and on another site its levels may differ. Of the five sites that Si has, only three were calculated.", "VASP then ran HSE06 on three of the defect's structures and on the perfect cell, with the atoms held. Those are the states that were stable in r²SCAN or might become so, and the hybrid hasn't tested any other charge. The valence-band top is the perfect cell's highest level, moved by r²SCAN's step from its k-point to the true top, and the gap of 1.7 eV is HSE06's by our DFT code.", "A carrier is widely spread in the hybrid. In so small a cell its exchange with itself and the size correction then make its level too deep, so that isn't settled.", "As the Fermi level rises through the gap, the defect's charge goes from +1 to 0. (+1/0) isn't settled, and came out 1.51 eV above the valence-band top and 0.18 eV below the conduction-band bottom. No negative state was found to be stable in the gap (though the crossing (0/−1) lies only 0.29 eV inside the conduction band).", "Counting from the valence-band top, the study from r²SCAN's energies, in the same gap, has (+1/0) at 1.60 eV.", "At a charge of +1, it has 4 P at 2.16 to 2.21 Å, where Si had 4 P at 2.23 to 2.26 Å. At a charge of 0, with one unpaired electron, it has 4 P at 2.17 to 2.21 Å, where Si had 4 P at 2.23 to 2.26 Å.", "At a charge of 0 a carrier has a wide orbital, which in so small a cell gains up to 0.06 eV too much by exchange with itself, so it may be bound that much less."]}, "run_times": {"this_property": ["Our DFT code, r²SCAN single point (48 atoms, 15 k-points): 9 s on 16 vCPUs (AMD EPYC).", "Our DFT code, HSE06 single point with band energies (48 atoms, 9 k-points, bands at 1 k-point): 3.2 min on 32 vCPUs (Intel Xeon).", "Our DFT code, r²SCAN single point with band energies (48 atoms, 18 k-points, bands at 4 k-points): 28 s on 4 vCPUs (Intel Xeon 6975P-C).", "Our DFT code, r²SCAN DFPT Γ-point phonons, permittivity and Born charges with their ground state (48 atoms, 24 k-points, further k-points of its own for the field's response): 5.1 min on 16 vCPUs (AMD EPYC).", "pydefect, finite-size charge corrections, 14 runs: 2 to 3 s each on 4 vCPUs, summing to 31 s.", "Its runs, timed or not, include those on the perfect crystal, and the semilocal search for the defect's structures."]}}